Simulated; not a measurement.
{"formula": "AgI", "space_group": "F-43m", "property": "relaxed structure and ground state", "method": {"name": "RPBE", "program": "dft", "in_general": "The crystal is relaxed with density functional theory in a plane-wave PAW code, using RPBE, a GGA functional, with spin. DFT starts from a learned potential's guess (PET-MAD or PET-OMat) where that lies near the starting structure, and from the starting structure too where the guess goes far. A few collinear magnetic orders are tried wherever a moment survives, and the relaxation keeps the starting symmetry unless such an order lowers it. All this is at 0 K, for perfectly ordered crystals, without zero-point energy, spin–orbit coupling, a Hubbard U or long-range dispersion forces.", "caveats": ["Spin–orbit coupling, which is left out, may narrow this gap. In our tests on 207 iodides, pooled over methods from PBE and r²SCAN to hybrids and G₀W₀, it took 0.2 eV off the gap in the median, and up to 0.5."]}, "structure": {"cell": {"a": 6.792}, "sites": [["Ag", "4a", 0, 0, 0], ["I", "4c", 0.25, 0.25, 0.25]], "relaxed_in": "RPBE", "starting_structure": "a measured one from the Crystallography Open Database", "before_relaxation": {"space_group": "F-43m", "cell": {"a": 6.499}, "sites": [["Ag", "4a", 0, 0, 0], ["I", "4c", 0.25, 0.25, 0.25]]}}, "values": {"volume_Å3_per_atom": 39.17, "density_g_per_cm3": 4.98, "formation_energy_eV_per_atom": -0.312, "band_gap_eV": 1.55, "least_direct_gap_eV": 1.55, "magnetic_order": "none"}, "measured": ["Measured at an unlisted temperature: a = 6.499 Å (Hull and Keen, Physical Review B, 1999; COD 9011693). The relaxed volume is 14.1% larger."], "notes_on_the_results": {"notes": ["Relaxed AgI: space group F-43m, 2 atoms in the primitive cell, 39.17 Å³ per atom, 4.98 g/cm³", "Neighbours: Ag has 4 I at 2.94 Å [AgI₄ tetrahedron]. I has 4 Ag at 2.94 Å.", "Formation energy: −0.312 eV per atom, from fcc Ag (space group Fm-3m) and solid I₂ (space group Cmce).", "Magnetism: no moments survive from a start with parallel spins.", "Band gap (RPBE): 1.55 eV, direct, at Γ. Spin–orbit coupling, which is left out, may narrow this gap. In our tests on 207 iodides, pooled over methods from PBE and r²SCAN to hybrids and G₀W₀, it took 0.2 eV off the gap in the median, and up to 0.5."]}, "run_times": {"this_calculation": ["RPBE single point (2 atoms, 5×5×5 k-mesh, spin-polarised): 4 s on 4 vCPUs (Intel Xeon).", "RPBE relaxation, 2 runs (2 atoms): 3 s (8×8×8 k-mesh, 4 steps) and 4 s (5×5×5 k-mesh, 7 steps) on 4 vCPUs (AMD EPYC).", "RPBE single point with band energies, 2 runs (2 atoms, 5×5×5 k-mesh): 1 s (bands at 47 k-points) and 1 s (bands at 2 k-points) on 4 vCPUs (AMD EPYC).", "Together these used 52 vCPU-seconds."]}}